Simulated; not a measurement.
{"series": "addition to dangling bonds, as the site's atoms change (reaction: GeCl₂(g) → GeCl₂*; crystal: Si; face: (110); cover of the other sites: H; site: two bonded surface atoms)", "what_changes": "the site's atoms", "about": "These values are gathered from the members' own records, and the series may have further members that aren't given here. A pair of members is compared in the methods that have both. The methods disagree on it if two put it in opposite orders, each by more than any stated margin, and it's otherwise too close to tell if one is within that margin. Signs are counted likewise. A percentage is null where the mean size is within the margin. Agreement between methods doesn't show that they're right.", "quantities": [{"quantity": "the barrier from the lowest earlier minimum on the surface to the saddle, in eV", "methods_and_checks": ["Plane-wave PAW DFT on slabs in the DFT code, with no zero-point terms. A learned potential proposed the structures, r²SCAN+rVV10 converged them, and any other method is a single point on those. This sort of step missed our check against measurements. Against the measured activation energy of acetylene's sticking on Si(001), with zero-point terms added and the lowest of our mechanisms, r²SCAN+rVV10 was 0.50 eV too low (311% of its size). On the same structures the error was 0.48 eV (302%) in HSE06-D3(BJ), 0.41 eV (255%) in rev-vdW-DF2, 0.01 eV (6%) in RPBE. An apparent activation energy of sticking is only a rough measure of the saddle's energy from the gas. RPBE has no dispersion term, so can put a state that dispersion binds, as it does a large adsorbed molecule, far too high. The methods' agreement is therefore also counted without it. A value “on a cluster” is a hybrid's on the slab, corrected to the named method on a cluster that is cut from it, and so isn't independent of that hybrid's."], "members": [{"member": "at two bonded surface atoms (bare Ge and bare Ge)", "note": "Its own record lists a doubt. Its barrier counts from a state that already has one of the new bonds, so its saddle is only the later part's.", "r²SCAN+rVV10": 0.19, "CCSD(T) on a cluster": 0.2, "HSE06-D3(BJ)": 0.19, "rev-vdW-DF2": 0.23, "RPBE": 0.16, "ωB97M-V on a cluster": 0.22}, {"member": "at two bonded surface atoms (bare Si and bare Si)", "note": "Its own record lists a doubt. Its barrier counts from a state that already has one of the new bonds, so its saddle is only the later part's.", "r²SCAN+rVV10": 0.12, "CCSD(T) on a cluster": 0.12, "HSE06-D3(BJ)": 0.12, "rev-vdW-DF2": 0.14, "RPBE": 0.17, "ωB97M-V on a cluster": 0.08}], "agreement": {"margin": 0.03, "all methods but CCSD(T) on a cluster and RPBE and ωB97M-V on a cluster": {"on_each_member's_sign": {"agree": 2, "disagree": 0}, "on_each_pair's_order": {"agree": 1, "disagree": 0}}, "all methods": {"on_each_member's_sign": {"agree": 2, "disagree": 0}, "on_each_pair's_order": {"agree": 0, "disagree": 0, "too_close_to_tell": 1}}, "HSE06-D3(BJ) against r²SCAN+rVV10": {"on_each_member's_sign": {"agree": 2, "disagree": 0}, "on_each_pair's_order": {"agree": 1, "disagree": 0}, "mean_difference": 0.0, "mean_absolute_difference_as_percent_of_the_mean_size": 0.0, "mean_absolute_difference_in_changes_between_members_as_percent_of_their_mean_size": 0.0}, "rev-vdW-DF2 against r²SCAN+rVV10": {"on_each_member's_sign": {"agree": 2, "disagree": 0}, "on_each_pair's_order": {"agree": 1, "disagree": 0}, "mean_difference": 0.03, "mean_absolute_difference_as_percent_of_the_mean_size": 19.4, "mean_absolute_difference_in_changes_between_members_as_percent_of_their_mean_size": 28.6}, "CCSD(T) on a cluster against r²SCAN+rVV10": {"on_each_member's_sign": {"agree": 2, "disagree": 0}, "on_each_pair's_order": {"agree": 1, "disagree": 0}, "mean_difference": 0.005, "mean_absolute_difference_as_percent_of_the_mean_size": 3.2, "mean_absolute_difference_in_changes_between_members_as_percent_of_their_mean_size": 14.3}, "RPBE against r²SCAN+rVV10": {"on_each_member's_sign": {"agree": 2, "disagree": 0}, "on_each_pair's_order": {"agree": 0, "disagree": 0, "too_close_to_tell": 1}, "mean_difference": 0.01, "mean_absolute_difference_as_percent_of_the_mean_size": 25.8, "mean_absolute_difference_in_changes_between_members_as_percent_of_their_mean_size": 114.3}, "ωB97M-V on a cluster against r²SCAN+rVV10": {"on_each_member's_sign": {"agree": 2, "disagree": 0}, "on_each_pair's_order": {"agree": 1, "disagree": 0}, "mean_difference": -0.005, "mean_absolute_difference_as_percent_of_the_mean_size": 22.6, "mean_absolute_difference_in_changes_between_members_as_percent_of_their_mean_size": 100.0}}}, {"quantity": "the largest rise on the whole way from the reactants to the products, any desorption included, in eV", "methods_and_checks": ["Plane-wave PAW DFT on slabs in the DFT code, with no zero-point terms. A learned potential proposed the structures, r²SCAN+rVV10 converged them, and any other method is a single point on those. This sort of step missed our check against measurements. Against the measured activation energy of acetylene's sticking on Si(001), with zero-point terms added and the lowest of our mechanisms, r²SCAN+rVV10 was 0.50 eV too low (311% of its size). On the same structures the error was 0.48 eV (302%) in HSE06-D3(BJ), 0.41 eV (255%) in rev-vdW-DF2, 0.01 eV (6%) in RPBE. An apparent activation energy of sticking is only a rough measure of the saddle's energy from the gas. RPBE has no dispersion term, so can put a state that dispersion binds, as it does a large adsorbed molecule, far too high. The methods' agreement is therefore also counted without it. A value “on a cluster” is a hybrid's on the slab, corrected to the named method on a cluster that is cut from it, and so isn't independent of that hybrid's."], "members": [{"member": "at two bonded surface atoms (bare Ge and bare Ge)", "note": "Its own record lists a doubt. Its barrier counts from a state that already has one of the new bonds, so its saddle is only the later part's.", "r²SCAN+rVV10": 0.19, "CCSD(T) on a cluster": 0.2, "HSE06-D3(BJ)": 0.19, "rev-vdW-DF2": 0.23, "RPBE": 0.16, "ωB97M-V on a cluster": 0.22}, {"member": "at two bonded surface atoms (bare Si and bare Si)", "note": "Its own record lists a doubt. Its barrier counts from a state that already has one of the new bonds, so its saddle is only the later part's.", "r²SCAN+rVV10": 0.12, "CCSD(T) on a cluster": 0.12, "HSE06-D3(BJ)": 0.12, "rev-vdW-DF2": 0.14, "RPBE": 0.17, "ωB97M-V on a cluster": 0.08}], "agreement": {"margin": 0.03, "all methods but CCSD(T) on a cluster and RPBE and ωB97M-V on a cluster": {"on_each_member's_sign": {"agree": 2, "disagree": 0}, "on_each_pair's_order": {"agree": 1, "disagree": 0}}, "all methods": {"on_each_member's_sign": {"agree": 2, "disagree": 0}, "on_each_pair's_order": {"agree": 0, "disagree": 0, "too_close_to_tell": 1}}, "HSE06-D3(BJ) against r²SCAN+rVV10": {"on_each_member's_sign": {"agree": 2, "disagree": 0}, "on_each_pair's_order": {"agree": 1, "disagree": 0}, "mean_difference": 0.0, "mean_absolute_difference_as_percent_of_the_mean_size": 0.0, "mean_absolute_difference_in_changes_between_members_as_percent_of_their_mean_size": 0.0}, "rev-vdW-DF2 against r²SCAN+rVV10": {"on_each_member's_sign": {"agree": 2, "disagree": 0}, "on_each_pair's_order": {"agree": 1, "disagree": 0}, "mean_difference": 0.03, "mean_absolute_difference_as_percent_of_the_mean_size": 19.4, "mean_absolute_difference_in_changes_between_members_as_percent_of_their_mean_size": 28.6}, "CCSD(T) on a cluster against r²SCAN+rVV10": {"on_each_member's_sign": {"agree": 2, "disagree": 0}, "on_each_pair's_order": {"agree": 1, "disagree": 0}, "mean_difference": 0.005, "mean_absolute_difference_as_percent_of_the_mean_size": 3.2, "mean_absolute_difference_in_changes_between_members_as_percent_of_their_mean_size": 14.3}, "RPBE against r²SCAN+rVV10": {"on_each_member's_sign": {"agree": 2, "disagree": 0}, "on_each_pair's_order": {"agree": 0, "disagree": 0, "too_close_to_tell": 1}, "mean_difference": 0.01, "mean_absolute_difference_as_percent_of_the_mean_size": 25.8, "mean_absolute_difference_in_changes_between_members_as_percent_of_their_mean_size": 114.3}, "ωB97M-V on a cluster against r²SCAN+rVV10": {"on_each_member's_sign": {"agree": 2, "disagree": 0}, "on_each_pair's_order": {"agree": 1, "disagree": 0}, "mean_difference": -0.005, "mean_absolute_difference_as_percent_of_the_mean_size": 22.6, "mean_absolute_difference_in_changes_between_members_as_percent_of_their_mean_size": 100.0}}}, {"quantity": "the saddle's energy from the gas, in eV", "methods_and_checks": ["Plane-wave PAW DFT on slabs in the DFT code, with no zero-point terms. A learned potential proposed the structures, r²SCAN+rVV10 converged them, and any other method is a single point on those. This sort of step missed our check against measurements. Against the measured activation energy of acetylene's sticking on Si(001), with zero-point terms added and the lowest of our mechanisms, r²SCAN+rVV10 was 0.50 eV too low (311% of its size). On the same structures the error was 0.48 eV (302%) in HSE06-D3(BJ), 0.41 eV (255%) in rev-vdW-DF2, 0.01 eV (6%) in RPBE. An apparent activation energy of sticking is only a rough measure of the saddle's energy from the gas. RPBE has no dispersion term, so can put a state that dispersion binds, as it does a large adsorbed molecule, far too high. The methods' agreement is therefore also counted without it. A value “on a cluster” is a hybrid's on the slab, corrected to the named method on a cluster that is cut from it, and so isn't independent of that hybrid's."], "members": [{"member": "at two bonded surface atoms (bare Ge and bare Ge)", "note": "Its own record lists a doubt. Its barrier counts from a state that already has one of the new bonds, so its saddle is only the later part's.", "r²SCAN+rVV10": -0.72, "CCSD(T) on a cluster": -0.62, "HSE06-D3(BJ)": -0.8, "rev-vdW-DF2": -0.55, "RPBE": -0.02, "ωB97M-V on a cluster": -0.58}, {"member": "at two bonded surface atoms (bare Si and bare Si)", "note": "Its own record lists a doubt. Its barrier counts from a state that already has one of the new bonds, so its saddle is only the later part's.", "r²SCAN+rVV10": -0.87, "CCSD(T) on a cluster": -0.72, "HSE06-D3(BJ)": -0.94, "rev-vdW-DF2": -0.74, "RPBE": -0.19, "ωB97M-V on a cluster": -0.7}], "agreement": {"margin": 0.03, "all methods but CCSD(T) on a cluster and RPBE and ωB97M-V on a cluster": {"on_each_member's_sign": {"agree": 2, "disagree": 0}, "on_each_pair's_order": {"agree": 1, "disagree": 0}}, "all methods": {"on_each_member's_sign": {"agree": 1, "disagree": 0, "too_close_to_tell": 1}, "on_each_pair's_order": {"agree": 1, "disagree": 0}}, "HSE06-D3(BJ) against r²SCAN+rVV10": {"on_each_member's_sign": {"agree": 2, "disagree": 0}, "on_each_pair's_order": {"agree": 1, "disagree": 0}, "mean_difference": -0.075, "mean_absolute_difference_as_percent_of_the_mean_size": 9.4, "mean_absolute_difference_in_changes_between_members_as_percent_of_their_mean_size": 6.7}, "rev-vdW-DF2 against r²SCAN+rVV10": {"on_each_member's_sign": {"agree": 2, "disagree": 0}, "on_each_pair's_order": {"agree": 1, "disagree": 0}, "mean_difference": 0.15, "mean_absolute_difference_as_percent_of_the_mean_size": 18.9, "mean_absolute_difference_in_changes_between_members_as_percent_of_their_mean_size": 26.7}, "CCSD(T) on a cluster against r²SCAN+rVV10": {"on_each_member's_sign": {"agree": 2, "disagree": 0}, "on_each_pair's_order": {"agree": 1, "disagree": 0}, "mean_difference": 0.125, "mean_absolute_difference_as_percent_of_the_mean_size": 15.7, "mean_absolute_difference_in_changes_between_members_as_percent_of_their_mean_size": 33.3}, "RPBE against r²SCAN+rVV10": {"on_each_member's_sign": {"agree": 1, "disagree": 0, "too_close_to_tell": 1}, "on_each_pair's_order": {"agree": 1, "disagree": 0}, "mean_difference": 0.69, "mean_absolute_difference_as_percent_of_the_mean_size": 86.8, "mean_absolute_difference_in_changes_between_members_as_percent_of_their_mean_size": 13.3}, "ωB97M-V on a cluster against r²SCAN+rVV10": {"on_each_member's_sign": {"agree": 2, "disagree": 0}, "on_each_pair's_order": {"agree": 1, "disagree": 0}, "mean_difference": 0.155, "mean_absolute_difference_as_percent_of_the_mean_size": 19.5, "mean_absolute_difference_in_changes_between_members_as_percent_of_their_mean_size": 20.0}}}, {"quantity": "the reaction energy, in eV", "methods_and_checks": ["Plane-wave PAW DFT on slabs in the DFT code, with no zero-point terms. A learned potential proposed the structures, r²SCAN+rVV10 converged them, and any other method is a single point on those. This sort of step missed our check against measurements. Against the measured activation energy of acetylene's sticking on Si(001), with zero-point terms added and the lowest of our mechanisms, r²SCAN+rVV10 was 0.50 eV too low (311% of its size). On the same structures the error was 0.48 eV (302%) in HSE06-D3(BJ), 0.41 eV (255%) in rev-vdW-DF2, 0.01 eV (6%) in RPBE. An apparent activation energy of sticking is only a rough measure of the saddle's energy from the gas. RPBE has no dispersion term, so can put a state that dispersion binds, as it does a large adsorbed molecule, far too high. The methods' agreement is therefore also counted without it. A value “on a cluster” is a hybrid's on the slab, corrected to the named method on a cluster that is cut from it, and so isn't independent of that hybrid's."], "members": [{"member": "at two bonded surface atoms (bare Ge and bare Ge)", "note": "Its own record lists a doubt. Its barrier counts from a state that already has one of the new bonds, so its saddle is only the later part's.", "r²SCAN+rVV10": -1.1, "CCSD(T) on a cluster": -1.06, "HSE06-D3(BJ)": -1.15, "rev-vdW-DF2": -0.65, "RPBE": -0.08, "ωB97M-V on a cluster": -0.85}, {"member": "at two bonded surface atoms (bare Si and bare Si)", "note": "Its own record lists a doubt. Its barrier counts from a state that already has one of the new bonds, so its saddle is only the later part's.", "r²SCAN+rVV10": -1.55, "CCSD(T) on a cluster": -1.41, "HSE06-D3(BJ)": -1.57, "rev-vdW-DF2": -1.13, "RPBE": -0.6, "ωB97M-V on a cluster": -1.26}], "agreement": {"margin": 0.03, "all methods but CCSD(T) on a cluster and RPBE and ωB97M-V on a cluster": {"on_each_member's_sign": {"agree": 2, "disagree": 0}, "on_each_pair's_order": {"agree": 1, "disagree": 0}}, "all methods": {"on_each_member's_sign": {"agree": 2, "disagree": 0}, "on_each_pair's_order": {"agree": 1, "disagree": 0}}, "HSE06-D3(BJ) against r²SCAN+rVV10": {"on_each_member's_sign": {"agree": 2, "disagree": 0}, "on_each_pair's_order": {"agree": 1, "disagree": 0}, "mean_difference": -0.035, "mean_absolute_difference_as_percent_of_the_mean_size": 2.6, "mean_absolute_difference_in_changes_between_members_as_percent_of_their_mean_size": 6.7}, "rev-vdW-DF2 against r²SCAN+rVV10": {"on_each_member's_sign": {"agree": 2, "disagree": 0}, "on_each_pair's_order": {"agree": 1, "disagree": 0}, "mean_difference": 0.435, "mean_absolute_difference_as_percent_of_the_mean_size": 32.8, "mean_absolute_difference_in_changes_between_members_as_percent_of_their_mean_size": 6.7}, "CCSD(T) on a cluster against r²SCAN+rVV10": {"on_each_member's_sign": {"agree": 2, "disagree": 0}, "on_each_pair's_order": {"agree": 1, "disagree": 0}, "mean_difference": 0.09, "mean_absolute_difference_as_percent_of_the_mean_size": 6.8, "mean_absolute_difference_in_changes_between_members_as_percent_of_their_mean_size": 22.2}, "RPBE against r²SCAN+rVV10": {"on_each_member's_sign": {"agree": 2, "disagree": 0}, "on_each_pair's_order": {"agree": 1, "disagree": 0}, "mean_difference": 0.985, "mean_absolute_difference_as_percent_of_the_mean_size": 74.3, "mean_absolute_difference_in_changes_between_members_as_percent_of_their_mean_size": 15.6}, "ωB97M-V on a cluster against r²SCAN+rVV10": {"on_each_member's_sign": {"agree": 2, "disagree": 0}, "on_each_pair's_order": {"agree": 1, "disagree": 0}, "mean_difference": 0.27, "mean_absolute_difference_as_percent_of_the_mean_size": 20.4, "mean_absolute_difference_in_changes_between_members_as_percent_of_their_mean_size": 8.9}}}]}